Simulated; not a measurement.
{"formula": "Ca2Ga7Ge", "space_group": "P-4m2", "property": "electric field gradients and quadrupole couplings", "method": {"name": "r²SCAN", "program": "dft", "known_error": "In our tests on 74 crystals, 83 quadrupole couplings of various elements lay typically 10% from the measured ones, and within 25% four times in five, though small ones can be far off."}, "notes": ["The gradients are for atoms at rest. Vzz is the tensor's principal value of largest size. A coupling is the size of eQVzz/h, for the isotope's tabulated quadrupole moment Q (Stone, IAEA, INDC(NDS)-0833, 2021). A site's number counts its element's sites in the structure's order."], "caution": "Some of these results are doubtful; see the notes after them.", "values": {"sites": {"Ca": {"Vzz_1e21_V_per_m2": 0.55, "asymmetry": 0.42, "isotope": "43Ca", "quadrupole_coupling_size_MHz": 0.543, "highest_NQR_line_MHz": 0.114}, "Ga1": {"Vzz_1e21_V_per_m2": -5.34, "asymmetry": 0.0, "Vzz_axis": "along c", "isotope": "69Ga", "quadrupole_coupling_size_MHz": 22.1, "highest_NQR_line_MHz": 11.0}, "Ga2": {"Vzz_1e21_V_per_m2": -5.96, "asymmetry": 0.0, "Vzz_axis": "along c", "isotope": "69Ga", "quadrupole_coupling_size_MHz": 24.7, "highest_NQR_line_MHz": 12.3}, "Ga3": {"Vzz_1e21_V_per_m2": -5.66, "asymmetry": 0.0, "Vzz_axis": "along c", "isotope": "69Ga", "quadrupole_coupling_size_MHz": 23.4, "highest_NQR_line_MHz": 11.7}, "Ga4": {"Vzz_1e21_V_per_m2": 4.34, "asymmetry": 0.75, "Vzz_axis": "at right angles to c", "isotope": "69Ga", "quadrupole_coupling_size_MHz": 17.9, "highest_NQR_line_MHz": 9.79}, "Ga5": {"Vzz_1e21_V_per_m2": -2.46, "asymmetry": 0.02, "Vzz_axis": "along c (towards a neighbouring Ga)", "isotope": "69Ga", "quadrupole_coupling_size_MHz": 10.2, "highest_NQR_line_MHz": 5.1}, "Ge": {"Vzz_1e21_V_per_m2": -8.52, "asymmetry": 0.0, "isotope": "73Ge", "quadrupole_coupling_size_MHz": 40.4, "highest_NQR_line_MHz": 6.73}}}, "structure": {"cell": {"a": 4.404, "c": 10.407}, "sites": [["Ca", "2g", 0, 0.5, 0.2486], ["Ga", "1a", 0, 0, 0], ["Ga", "1b", 0.5, 0.5, 0], ["Ga", "1c", 0.5, 0.5, 0.5], ["Ga", "2g", 0, 0.5, 0.6321], ["Ga", "2g", 0, 0.5, 0.867], ["Ge", "1d", 0, 0, 0.5]], "relaxed_in": "r²SCAN", "starting_structure": "a calculated one from the Alexandria database"}, "ground_state": {"method": "r²SCAN", "program": "dft", "energy_above_hull_meV_per_atom": 47, "magnetic_order": "none"}, "notes_on_the_results": {"notes": ["By Löwdin's projections, Ga1's p orbital along the axis of Vzz holds 0.81 electrons, and the two across it 0.63 each on average; Ga2's p orbital along the axis of Vzz holds 0.81 electrons, and the two across it 0.62 each on average; Ga3's p orbital along the axis of Vzz holds 0.81 electrons, and the two across it 0.63 each on average. These counts move charge from anions to cations, so they compare only between sites with like neighbours, and to about 0.03 electron. In our tests an imbalance of under 0.2 electron followed the gradient poorly.", "At Ca and Ge, a coarser mesh of k-points may change the gradient by up to a quarter, or by 0.04 × 10²¹ V/m² where it is small."]}, "run_times": {"this_property": ["r²SCAN single point with electric field gradients, 2 runs (10 atoms): 16 s (968 k-points) and 30 s (1,960 k-points) on 16 vCPUs (AMD EPYC).", "r²SCAN single point (10 atoms, 432 k-points): 38 s on 4 vCPUs (AMD EPYC).", "Together these used 15 vCPU-minutes."]}}